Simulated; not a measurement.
{"formula": "Rb2SnS3", "space_group": "P-1", "property": "orbital make-up of the electronic states", "method": {"name": "r²SCAN+rVV10, with Löwdin's projections of the states", "program": "our DFT code", "known_error": "In our tests on 61 crystals, our DFT code and VASP agreed within 0.05 eV on a centre and 1 point on a share nine times in ten, but another choice of orbitals often changes a share by 10 to 60% of itself, and typically moves a centre by 0.1 eV, or by 0.3 for an early metal's d and 0.7 for a metal's p."}, "notes": ["Our DFT code projects the states on free atoms' orbitals, made orthogonal by Löwdin's method, and our own script averages over energy, so counts and shares are approximate.", "A shell's centre is the mean energy of the middle 80% of its filled states, over all its element's atoms, and its marks are the means around their 10% and 90% points. Its count includes its share of the bonds, so a formally empty shell has one too.", "Energies are from the valence-band top, and states are counted down to −17 eV. A shell may have gaps between its marks, so its centre is a mean and needn't be a level. Weight in a distant band can pull a mark far out, and the centre too.", "The shares of the highest filled and the lowest empty state are means over any states that are degenerate with them. Those within 0.3 eV can differ, since a flatter band nearby can outweigh that state.", "The rest of the states lies in shells that aren't named, such as most elements' outer s, or in no orbital, as between the atoms. At the lowest empty state it is so large that the named shells are a poor description. Most metals' empty p shells aren't projected on, so their neighbours' counts and shares take in part of that weight.", "These states are calculated without spin–orbit coupling, which would split Rb 4p and Sn 5p.", "The remaining notes are on the crystal's structure and ground state.", "The gap in r²SCAN+rVV10 is typically 20 to 30% too narrow, by our tests."], "values": {"filled_shells": {"Rb 4p": {"electrons_per_atom": 6.0, "centre_eV": -9.73, "lower_mark_eV": -9.9, "upper_mark_eV": -9.6}, "Sn 5s": {"electrons_per_atom": 1.1, "centre_eV": -7.72, "lower_mark_eV": -13.0, "upper_mark_eV": -5.3}, "Sn 5p": {"electrons_per_atom": 2.0, "centre_eV": null, "lower_mark_eV": null, "upper_mark_eV": -1.8}, "S 3p": {"electrons_per_atom": 4.9, "centre_eV": -1.17, "lower_mark_eV": -3.8, "upper_mark_eV": -0.2}}, "shares_within_0.3_eV_of_the_valence_band_top_percent": {"S 3p": 97, "the rest": 3}, "shares_within_0.3_eV_of_the_conduction_band_bottom_percent": {"S 3p": 37, "Sn 5s": 24, "Sn 5p": 1, "the rest": 38}, "shares_of_the_highest_filled_state_percent": {"S 3p": 98, "Sn 5p": 1, "the rest": 2}, "shares_of_the_lowest_empty_state_percent": {"S 3p": 29, "Sn 5s": 18, "the rest": 53}}, "structure": {"cell": {"a": 6.92, "b": 7.627, "c": 8.519, "alpha": 74.32, "beta": 71.17, "gamma": 66.33}, "sites": [["Rb", "2i", 0.0824, 0.2036, 0.1354], ["Rb", "2i", 0.3512, 0.5424, 0.309], ["Sn", "2i", 0.3603, 0.062, 0.6929], ["S", "2i", 0.1576, 0.386, 0.7223], ["S", "2i", 0.274, 0.9507, 0.4831], ["S", "2i", 0.3775, 0.8186, 0.9293]], "relaxed_in": "r²SCAN+rVV10", "starting_structure": "a calculated one from the Alexandria database"}, "ground_state": {"method": "r²SCAN+rVV10", "program": "our DFT code", "energy_above_hull_meV_per_atom": 0, "magnetic_order": "none"}, "notes_on_the_results": {"notes": ["Part of Sn 5p lies far down, among the s bands, which pull its lower mark down to −11.6 eV, and can pull its centre too, which comes out at −5.05 eV, so neither is given as a value.", "The highest energy at which Rb 4p holds most of the states is −9.50 eV, and the next band begins 3.40 eV above that."]}, "run_times": {"this_property": ["Our DFT code, r²SCAN+rVV10 single point with density of states (12 atoms, 4×4×4 k-mesh, 504-point k-mesh for the density of states): 85 s on 16 vCPUs (Intel Xeon)."]}}